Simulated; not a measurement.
{"formula": "Cs6Bi4O9", "space_group": "P-1", "property": "electric field gradients and quadrupole couplings", "method": {"name": "r²SCAN", "program": "dft", "known_error": "In our tests on 74 crystals, 83 quadrupole couplings of various elements lay typically 10% from the measured ones, and within 25% four times in five, though small ones can be far off."}, "notes": ["The gradients are for atoms at rest. Vzz is the tensor's principal value of largest size. A coupling is the size of eQVzz/h, for the isotope's tabulated quadrupole moment Q (Stone, IAEA, INDC(NDS)-0833, 2021, and for Bi arXiv:2503.19488). A site's number counts its element's sites in the structure's order. The gradients are calculated with harder PAW data than usual, which can change the gradients at elements other than Bi by about a tenth.", "Spin–orbit coupling is left out, which can move the gradients at and beside Bi. In our tests it moved some heavy elements' by next to nothing, and Bi's in Bi₂Se₃ by over half."], "caution": "Some of these results are doubtful; see the notes after them.", "structure": {"cell": {"a": 8.192, "b": 9.98, "c": 12.359, "alpha": 104.21, "beta": 94.29, "gamma": 91.57}, "sites": [["Cs", "2i", 0.0607, 0.2626, 0.2592], ["Cs", "2i", 0.1204, 0.0509, 0.6384], ["Cs", "2i", 0.121, 0.8636, 0.0567], ["Cs", "2i", 0.3481, 0.3554, 0.5523], ["Cs", "2i", 0.3846, 0.5411, 0.1354], ["Cs", "2i", 0.4331, 0.7487, 0.7531], ["Bi", "2i", 0.1107, 0.4334, 0.8547], ["Bi", "2i", 0.1674, 0.6675, 0.4127], ["Bi", "2i", 0.3615, 0.1408, 0.9297], ["Bi", "2i", 0.3884, 0.9589, 0.3686], ["O", "2i", 0.0574, 0.431, 0.686], ["O", "2i", 0.2093, 0.7745, 0.2918], ["O", "2i", 0.2036, 0.9776, 0.8574], ["O", "2i", 0.2096, 0.0943, 0.4046], ["O", "2i", 0.2446, 0.2209, 0.0683], ["O", "2i", 0.269, 0.5992, 0.8927], ["O", "2i", 0.2875, 0.2806, 0.8284], ["O", "2i", 0.3153, 0.5088, 0.364], ["O", "2i", 0.4022, 0.8775, 0.5094]], "relaxed_in": "r²SCAN", "starting_structure": "a measured one from the Crystallography Open Database"}, "values": {"sites": {"Cs1": {"Vzz_1e21_V_per_m2": -6.17, "asymmetry": 0.86, "isotope": "133Cs", "quadrupole_coupling_size_MHz": 0.512, "highest_NQR_line_MHz": 0.101}, "Cs2": {"Vzz_1e21_V_per_m2": 10.2, "asymmetry": 0.42, "isotope": "133Cs", "quadrupole_coupling_size_MHz": 0.846, "highest_NQR_line_MHz": 0.178}, "Cs3": {"Vzz_1e21_V_per_m2": 6.76, "asymmetry": 0.79, "isotope": "133Cs", "quadrupole_coupling_size_MHz": 0.561, "highest_NQR_line_MHz": 0.112}, "Cs4": {"Vzz_1e21_V_per_m2": 6.51, "asymmetry": 0.83, "isotope": "133Cs", "quadrupole_coupling_size_MHz": 0.54, "highest_NQR_line_MHz": 0.107}, "Cs5": {"Vzz_1e21_V_per_m2": -5.51, "asymmetry": 0.7, "isotope": "133Cs", "quadrupole_coupling_size_MHz": 0.457, "highest_NQR_line_MHz": 0.093}, "Cs6": {"Vzz_1e21_V_per_m2": 8.84, "asymmetry": 0.32, "isotope": "133Cs", "quadrupole_coupling_size_MHz": 0.733, "highest_NQR_line_MHz": 0.155}, "Bi1": {"Vzz_1e21_V_per_m2": -63.0, "asymmetry": 0.35, "Vzz_axis": "at 35° to its shortest bond (to O)", "isotope": "209Bi", "quadrupole_coupling_size_MHz": 643, "highest_NQR_line_MHz": 106}, "Bi2": {"Vzz_1e21_V_per_m2": -68.9, "asymmetry": 0.97, "Vzz_axis": "at 40° to its shortest bond (to O)", "isotope": "209Bi", "quadrupole_coupling_size_MHz": 703, "highest_NQR_line_MHz": 108}, "Bi3": {"Vzz_1e21_V_per_m2": 64.8, "asymmetry": 0.92, "Vzz_axis": "towards a neighbouring O", "isotope": "209Bi", "quadrupole_coupling_size_MHz": 661, "highest_NQR_line_MHz": 102}, "Bi4": {"Vzz_1e21_V_per_m2": 70.8, "asymmetry": 0.99, "isotope": "209Bi", "quadrupole_coupling_size_MHz": 722, "highest_NQR_line_MHz": 110}, "O1": {"Vzz_1e21_V_per_m2": 8.37, "asymmetry": 0.48, "isotope": "17O", "quadrupole_coupling_size_MHz": 5.18, "highest_NQR_line_MHz": 1.49}, "O2": {"Vzz_1e21_V_per_m2": 7.79, "asymmetry": 0.72, "isotope": "17O", "quadrupole_coupling_size_MHz": 4.82, "highest_NQR_line_MHz": 1.34}, "O3": {"Vzz_1e21_V_per_m2": 8.74, "asymmetry": 0.16, "isotope": "17O", "quadrupole_coupling_size_MHz": 5.41, "highest_NQR_line_MHz": 1.62}, "O4": {"Vzz_1e21_V_per_m2": 9.28, "asymmetry": 0.15, "isotope": "17O", "quadrupole_coupling_size_MHz": 5.74, "highest_NQR_line_MHz": 1.72}, "O5": {"Vzz_1e21_V_per_m2": 8.04, "asymmetry": 0.35, "isotope": "17O", "quadrupole_coupling_size_MHz": 4.98, "highest_NQR_line_MHz": 1.46}, "O6": {"Vzz_1e21_V_per_m2": 8.53, "asymmetry": 0.07, "isotope": "17O", "quadrupole_coupling_size_MHz": 5.28, "highest_NQR_line_MHz": 1.58}, "O7": {"Vzz_1e21_V_per_m2": 9.46, "asymmetry": 0.54, "isotope": "17O", "quadrupole_coupling_size_MHz": 5.86, "highest_NQR_line_MHz": 1.67}, "O8": {"Vzz_1e21_V_per_m2": 9.49, "asymmetry": 0.08, "isotope": "17O", "quadrupole_coupling_size_MHz": 5.88, "highest_NQR_line_MHz": 1.76}, "O9": {"Vzz_1e21_V_per_m2": 7.29, "asymmetry": 0.81, "isotope": "17O", "quadrupole_coupling_size_MHz": 4.51, "highest_NQR_line_MHz": 1.23}}}, "ground_state": {"method": "r²SCAN", "program": "dft", "energy_above_hull_meV_per_atom": 9, "magnetic_order": "none"}, "notes_on_the_results": {"notes": ["By Löwdin's projections, Bi2's p orbital along the axis of Vzz holds 0.80 electrons, and the two across it 0.57 each on average; Bi3's p orbital along the axis of Vzz holds 0.58 electrons, and the two across it 0.72 each on average; Bi4's p orbital along the axis of Vzz holds 0.55 electrons, and the two across it 0.70 each on average. These counts move charge from anions to cations, so they compare only between sites with like neighbours, and to about 0.03 electron. In our tests such counts followed large changes of a gradient, but not always those of about 10%.", "Where the asymmetry is near 1, Vzz's sign and axis say little.", "The remaining notes are on the crystal's structure and ground state.", "Without spin–orbit coupling, a wide gap in r²SCAN of an oxide of Bi is typically within about 10% of the measured edge of absorption."]}, "run_times": {"this_property": ["r²SCAN single point with electric field gradients (38 atoms, 48 k-points, 800 eV cutoff): 2.6 min on 16 vCPUs (AMD EPYC).", "r²SCAN single point (38 atoms, 48 k-points): 66 s on 16 vCPUs (AMD EPYC).", "Together these used 59 vCPU-minutes."]}}